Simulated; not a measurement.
{"formula": "CuFeO3", "space_group": "R-3", "property": "relaxed structure and formation energy", "method": {"name": "r²SCAN+U (U = 2.5 eV on Fe)", "program": "dft", "known_error": "On oxides and halides with a U in our tests, it missed measured formation enthalpies by 0.03 eV per atom and volumes by 1% on average. Its competing phases and elements may have used any of our builds. Put on one zero, their energies agreed within 0.13 meV per atom in nine of ten, but about one magnetic run in fifty ended in another state."}, "notes": ["A learned potential took the relaxation's first steps, and DFT finished it. No distortion of lower symmetry was looked for, except any that an order of spins or orbitals brings, so the crystal may be unstable against one.", "The hull is built from a list of measured and predicted phases of these elements, in the same method. Most of those were relaxed by a learned potential and then loosely by DFT, which in a few left the potential's cell as it was.", "The energies of the metals with a U, and of O₂, F₂ and Cl₂, each have a shift that is fitted to measured formation enthalpies.", "The formation energy is relative to fcc Cu, Fe's fitted energy and O₂'s fitted energy.", "Our list of phases has no other structure of this formula, so none was compared.", "r²SCAN binds monovalent Cu in oxides too weakly against divalent Cu and the metal, by about 0.1 eV for each Cu atom in our test against measurement. So it makes Cu₂O unstable against CuO and Cu, though the real one is stable.", "r²SCAN+U can choose the wrong magnetic order, or give one to a crystal that really has none."], "caution": "Some of these results are doubtful; see the notes after them.", "structure": {"cell": {"a": 4.985, "c": 13.601}, "sites": [["Cu", "6c", 0, 0, 0.1534], ["Fe", "6c", 0, 0, 0.3563], ["O", "18f", 0.0026, 0.3066, 0.7504]], "relaxed_in": "r²SCAN+U (U = 2.5 eV on Fe)", "before_relaxation": {"source": "a calculated one, made by putting other elements into a structure from the Materials Project or the Crystallography Open Database and relaxing it with the learned potential PET-OMat", "space_group": "R-3", "cell": {"a": 5.064, "c": 13.705}, "sites": [["Cu", "6c", 0, 0, 0.1514], ["Fe", "6c", 0, 0, 0.3532], ["O", "18f", 0.0003, 0.3046, 0.7494]]}}, "values": {"formation_energy_eV_per_atom": -1.17, "energy_above_hull_meV_per_atom": 32, "band_gap_eV": 0.75, "gap_is_direct": false, "least_direct_gap_eV": 0.79, "density_g_per_cm3": 5.7, "volume_Å3_per_atom": 9.76, "magnetic_order": "ferrimagnetic", "kind_of_order_is_decided_in_this_method": true, "net_moment_μB_per_formula_unit": 3.0, "dimensions_of_bonding": 3, "is_polar": false, "nearest_neighbours_Å": {"Fe–O": 1.93, "Cu–O": 1.97}, "neighbours": {"Cu": "6 O (3 at 1.97 and 3 at 2.01 Å) [CuO₆ octahedron, angles 82 to 99°]", "Fe": "6 O (3 at 1.93 and 3 at 2.10 Å) [FeO₆ octahedron, angles 78 to 103°]", "O": "2 Fe at 1.93 and 2.10 Å and 2 Cu at 1.97 and 2.01 Å"}, "shortest_distances_of_other_pairs_Å": {"Cu–Fe": 2.76, "Cu–Cu": 2.9, "Fe–Fe": 2.95}, "lowest_mixture_of_other_formulas": [{"formula": "Fe2O3", "space_group": "R-3c", "share_of_atoms": 0.5, "formation_energy_eV_per_atom": -1.703, "structure_is_from": "the Materials Project"}, {"formula": "Cu3O4", "space_group": "P2_1/c", "share_of_atoms": 0.467, "formation_energy_eV_per_atom": -0.753, "structure_is_by_analogy": true}, {"formula": "O2", "share_of_atoms": 0.033}], "energy_above_that_mixture_meV_per_atom": 32}, "notes_on_the_results": {"notes": ["Through its 6 O, Cu shares a face with 1 Fe, edges with 3 Cu, and corners with 9 Fe. Through its 6 O, Fe shares a face with 1 Cu, edges with 3 Fe, and corners with 9 Cu.", "The relaxed crystal is itself among the listed phases, one from Alexandria.", "Occupations of the d shells' natural orbitals, out of 1 for each spin, with U = 2.5 eV on Fe: Fe, majority 0.99 × 3, 0.97 × 2 and minority 0.27 × 2, 0.11 × 3.", "The band gap is indirect, from a point near k = (0.24, 0.12, 0.73) to a point near k = (0.19, 0.28, 1.03). At their nearest, the two edges' k-points lie 0.24 Å⁻¹ apart. Both edges of the gap belong to the majority spin. The least direct gap within one spin lies at a point near k = (0.22, 0.22, 0.93). Here k is in the reciprocal axes of the conventional cell.", "The crystal has moments on Cu, which has no U, and in our tests on such compounds the gap in r²SCAN+U was typically a third of HSE06's."]}, "run_times": {"relaxation_and_ground_state": ["r²SCAN+U single point, 14 runs: from 4 s (10 atoms, 5×5×5 k-mesh, spin-polarised, light settings) to 15 s (10 atoms, 432 k-points, spin-polarised) on 4 vCPUs, summing to 2.1 min.", "r²SCAN+U single point, 9 runs (spin-polarised): from 6 s to 20 s (both of those: 20 atoms, 64 k-points, light settings) on 16 vCPUs, summing to 96 s.", "r²SCAN+U search for the lowest filling of the orbitals (10 atoms, 3×3×3 k-mesh, spin-polarised, light settings): 35 s on 4 vCPUs (Intel Xeon Platinum 8488C).", "r²SCAN+U relaxation (10 atoms, 432 k-points, spin-polarised, 6 steps): 11 s on 16 vCPUs (AMD EPYC).", "r²SCAN+U relaxation, 2 runs (spin-polarised, 7 steps): 26 s (20 atoms, 108 k-points) and 38 s (10 atoms, 6×6×6 k-mesh) on 4 vCPUs.", "r²SCAN+U single point (10 atoms, 98 k-points, spin-polarised): 31 s on 4 vCPUs (Intel Xeon Platinum 8488C).", "r²SCAN+U single point with band energies, 3 runs (10 atoms, 432 k-points, spin-polarised): from 23 s (bands at 62 k-points) to 58 s (bands at 250 k-points) on 4 vCPUs (Intel Xeon), summing to 2.1 min.", "Together these used 54 vCPU-minutes."]}}